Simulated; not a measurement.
{"formula": "Ba10MgMn6O24F2", "space_group": "P1", "property": "magnetic ground state among collinear orders", "method": {"name": "r²SCAN+U (U = 1.7 eV on Mn)", "program": "dft", "known_error": "On oxides and halides with a U in our tests, it told rightly whether a magnet has a net moment or is an antiferromagnet in 158 of 184, missed measured ordered moments by 0.3 μB on average, and gave an order to 10 of 11 that really have none. Its competing phases and elements may have used any of our builds. Put on one zero, their energies agreed within 0.13 meV per atom in nine of ten, but about one magnetic run in fifty ended in another state."}, "notes": ["The moments are spins alone, and a site's is that within a sphere whose radius is about 0.4 of its atom's shortest bond.", "A label such as Mn1 counts that element's sites, in the structure's order.", "In our tests on oxides, the gap in r²SCAN with a U missed measured ones by 0.5 eV on average, and was about as often too wide as too narrow."], "caution": "Some of these results are doubtful; see the notes after them.", "values": {"magnetic_order": "ferromagnetic", "kind_of_order_is_decided_in_this_method": false, "net_moment_μB_per_formula_unit": 14.0, "magnetisation_T": 0.22, "site_moments_μB": {"Mn1": 1.55, "Mn2": 2.36, "Mn3": 1.55, "Mn4": 2.32, "Mn5": 1.55, "Mn6": 1.53, "O3": 0.04, "O5": 0.04, "O6": 0.03, "O7": 0.03, "O11": 0.07, "O12": 0.04, "O13": 0.03, "O19": 0.04, "O21": 0.03, "O22": 0.03}, "list_of_orders": [{"order": "parallel spins", "energy_meV_per_magnetic_atom": 0}, {"order": "spins opposed in none of the Mn2–Mn5 pairs at 4.52 Å, all of the Mn3–Mn6 pairs at 4.61 Å, none of the Mn1–Mn4 pairs at 4.65 Å and all of the Mn3–Mn6 pairs at 4.77 Å", "energy_meV_per_magnetic_atom": 0.2}, {"order": "spins opposed in none of the Mn2–Mn5 pairs at 4.52 Å, all of the Mn3–Mn6 pairs at 4.61 Å, all of the Mn1–Mn4 pairs at 4.65 Å and all of the Mn3–Mn6 pairs at 4.77 Å", "energy_meV_per_magnetic_atom": 0.2}, {"order": "spins opposed in all of the Mn2–Mn5 pairs at 4.52 Å, all of the Mn3–Mn6 pairs at 4.61 Å, none of the Mn1–Mn4 pairs at 4.65 Å and all of the Mn3–Mn6 pairs at 4.77 Å", "energy_meV_per_magnetic_atom": 0.2}]}, "structure": {"cell": {"a": 8.08, "b": 10.256, "c": 10.353, "alpha": 119.39, "beta": 89.52, "gamma": 92.46}, "sites": [["Ba", "1a", 0, 0, 0], ["Ba", "1a", -0.0071, 0.7168, 0.5018], ["Ba", "1a", 0.221, 0.3287, 0.4366], ["Ba", "1a", 0.2506, 0.6614, 0.0786], ["Ba", "1a", 0.4731, 0.2427, 0.9897], ["Ba", "1a", 0.5045, 0.7487, 0.7661], ["Ba", "1a", 0.5496, 0.9598, 0.4832], ["Ba", "1a", 0.7067, 0.3347, 0.4176], ["Ba", "1a", 0.7589, 0.6631, 0.0957], ["Ba", "1a", 0.8794, 0.2386, 0.7757], ["Mg", "1a", 0.1915, 0.0689, 0.6159], ["Mn", "1a", -0.0118, 0.6177, 0.7835], ["Mn", "1a", 0.0237, 0.9576, 0.36], ["Mn", "1a", 0.4789, 0.5899, 0.3818], ["Mn", "1a", 0.4887, 0.3478, 0.7188], ["Mn", "1a", 0.4909, 0.0161, 0.1475], ["Mn", "1a", 0.9823, 0.3858, 0.1352], ["O", "1a", -0.0245, 0.5072, 0.5972], ["O", "1a", -0.0097, 0.5205, 0.8773], ["O", "1a", 0.0181, 0.8758, 0.1648], ["O", "1a", 0.0302, 0.5714, 0.2163], ["O", "1a", 0.0497, 0.1481, 0.5205], ["O", "1a", 0.1136, 0.2878, -0.002], ["O", "1a", 0.16, 0.7316, 0.8328], ["O", "1a", 0.1917, 0.8912, 0.4176], ["O", "1a", 0.3342, 0.0401, 0.054], ["O", "1a", 0.3283, 0.6663, 0.5076], ["O", "1a", 0.3809, 0.1818, 0.7152], ["O", "1a", 0.4551, 0.4601, 0.6354], ["O", "1a", 0.4513, 0.4011, 0.2903], ["O", "1a", 0.4567, 0.1043, 0.3325], ["O", "1a", 0.5175, 0.4608, 0.9081], ["O", "1a", 0.4911, 0.6595, 0.2642], ["O", "1a", 0.5121, 0.8292, 0.0775], ["O", "1a", 0.6643, 0.0938, 0.118], ["O", "1a", 0.6579, 0.6333, 0.483], ["O", "1a", 0.6599, 0.2532, 0.6175], ["O", "1a", 0.7923, 0.3633, 0.0569], ["O", "1a", 0.8262, 0.7322, 0.8427], ["O", "1a", 0.8424, 0.8766, 0.3889], ["O", "1a", 0.9823, 0.3197, 0.2564], ["F", "1a", 0.0593, 0.9968, 0.7236], ["F", "1a", 0.6493, 0.0101, 0.7573]], "relaxed_in": "r²SCAN+U (U = 1.7 eV on Mn)", "starting_structure": "a calculated one from the Materials Project"}, "ground_state": {"method": "r²SCAN+U", "program": "dft", "energy_above_hull_meV_per_atom": 106}, "notes_on_the_results": {"notes": ["By their coarse meshes of k-points, the list's energies can be several meV off.", "The lowest orders that were compared lie within 1 meV per magnetic atom of each other, so in this method the crystal would order only below about 10 K, if at all, unless other pairs of spins couple more strongly.", "The magnetic order is undecided, since the lowest states are too close to rank with confidence. One of them has a net moment of 10.0 μB per formula unit, and the values are for another.", "This is the lowest state found from 47 collinear starts. The list's distances and energies, per Mn, are from rougher runs with fewer k-points, on the structure relaxed from parallel spins. With the full k-points, and relaxed only where that promised a gain, the best other state lies 0.2 meV per Mn higher. In the rougher runs, an opposed order at +1.0 meV per Mn has a gap in r²SCAN+U that is 0.06 eV wider than parallel spins'. The list leaves out further states, from +0.2 up.", "The electrons with a U may settle in several states, and this is the lowest that a search found in this cell."]}}